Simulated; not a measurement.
{"formula": "Ba2ZnO2F2", "space_group": "I4/mmm", "property": "phonon spectrum", "method": {"name": "harmonic phonons by finite displacements in r²SCAN", "program": "Our DFT code for the forces and phonopy 4.13 for the interpolation, with our own scripts for the force constants and sums", "known_error": "In our tests of r²SCAN, 11 of 136 crystals with a measured structure had an imaginary mode, and in 7 crystals whose lowest mode was at 20i to 73i cm⁻¹, VASP's lay within 9 cm⁻¹ of it."}, "notes": ["The force constants are from frozen waves at 10 distinct wavevectors, on a superlattice that is at least 11 Å across.", "The LO–TO splitting is from Born charges and ε∞ found by perturbation theory in our DFT code with r²SCAN.", "The optical frequencies at Γ are without the shift of the longitudinal modes.", "The zone's boundary is listed only where a wave doubles the cell.", "The dispersion's lines are in the reciprocal axes of the conventional cell, and run from Γ up to the wave that doubles the primitive cell. A point with * is interpolated, which is least sure for the lowest branches, and can make a real mode imaginary. At ζ = 0 the longitudinal modes have their shift for that direction.", "A negative frequency is an imaginary one.", "Wavevectors q are in the reciprocal axes of the conventional cell.", "The remaining notes are on the crystal's structure and ground state.", "The gap of an oxide of Zn, Cd, In or tetravalent Sn in r²SCAN is often half the real one."], "caution": "Some of these results are doubtful; see the notes after them.", "structure": {"cell": {"a": 4.046, "c": 14.025}, "sites": [["Ba", "4e", 0, 0, 0.3725], ["Zn", "2a", 0, 0, 0], ["O", "4c", 0, 0.5, 0], ["F", "4e", 0, 0, 0.1774]], "relaxed_in": "r²SCAN", "starting_structure": "a calculated one from the Alexandria database"}, "values": {"has_imaginary_modes": true, "most_imaginary_frequency_cm-1": -66, "most_imaginary_at": "q = (1/2, 1/2, 1/2)", "highest_frequency_cm-1": 604, "optical_frequencies_at_gamma_cm-1": [84, 84, 119, 122, 122, 144, 144, 159, 159, 170, 175, 184, 233, 281, 281, 390, 501, 501], "highest_longitudinal_frequency_at_gamma_cm-1": 543, "frequencies_at_zone_boundary_cm-1": {"q = (1/2, 1/2, 0)": [-66, 100, 103, 103, 103, 104, 119, 126, 129, 133, 164, 167, 197, 197, 215, 241, 241, 254, 255, 448, 604], "q = (0, 0, 1)": [35, 35, 76, 76, 82, 126, 126, 128, 129, 134, 134, 165, 165, 183, 223, 282, 282, 318, 444, 501, 501], "q = (1/2, 0, 1/2)": [59, 78, 79, 90, 112, 116, 129, 142, 144, 150, 169, 172, 194, 197, 243, 270, 323, 323, 405, 492, 525]}, "dispersion_cm-1": {"(ζ, 0, 0)": {"ζ = 0": [0, 0, 0, 84, 84, 119, 122, 144, 144, 155, 159, 163, 170, 175, 184, 233, 281, 390, 415, 501, 543], "ζ = 1/4*": [42, 55, 78, 82, 90, 121, 123, 143, 146, 147, 164, 172, 172, 208, 218, 221, 298, 363, 413, 497, 534], "ζ = 1/2": [58, 78, 79, 92, 114, 116, 128, 133, 142, 161, 172, 175, 177, 205, 243, 270, 323, 323, 405, 492, 526], "ζ = 3/4*": [45, 65, 76, 88, 104, 119, 124, 129, 133, 141, 162, 170, 192, 204, 219, 237, 298, 385, 387, 498, 521], "ζ = 1": [35, 35, 76, 76, 82, 126, 126, 128, 129, 134, 134, 165, 165, 183, 223, 282, 282, 318, 444, 501, 501]}, "(ζ, ζ, 0)": {"ζ = 0": [0, 0, 0, 84, 84, 119, 122, 144, 144, 155, 159, 163, 170, 175, 184, 233, 281, 390, 415, 501, 543], "ζ = 1/8*": [29, 33, 69, 77, 89, 122, 126, 140, 145, 146, 170, 172, 178, 184, 198, 226, 273, 375, 421, 478, 556], "ζ = 1/4": [59, 61, 79, 97, 104, 121, 128, 130, 146, 147, 179, 186, 196, 208, 219, 220, 253, 334, 395, 433, 582], "ζ = 3/8*": [79, 85, 94, 102, 107, 119, 123, 129, 142, 158, 173, 182, 197, 199, 235, 242, 245, 253, 279, 443, 599], "ζ = 1/2": [-66, 100, 103, 103, 103, 104, 119, 126, 129, 133, 164, 167, 197, 197, 215, 241, 241, 254, 255, 448, 604]}, "(0, 0, ζ)": {"ζ = 0": [0, 0, 0, 84, 84, 122, 122, 123, 144, 144, 159, 159, 170, 184, 233, 281, 281, 305, 445, 501, 501], "ζ = 1/4*": [12, 12, 27, 83, 83, 123, 123, 123, 142, 142, 160, 160, 166, 184, 232, 281, 281, 307, 445, 501, 501], "ζ = 1/2": [23, 23, 52, 81, 81, 122, 124, 124, 139, 139, 156, 162, 162, 183, 228, 281, 281, 312, 445, 501, 501], "ζ = 3/4*": [31, 31, 73, 78, 78, 123, 125, 125, 135, 135, 142, 164, 164, 183, 224, 282, 282, 316, 444, 501, 501], "ζ = 1": [35, 35, 76, 76, 82, 126, 126, 128, 129, 134, 134, 165, 165, 183, 223, 282, 282, 318, 444, 501, 501]}}, "density_of_states": {"bin_width_cm-1": 40, "percent_of_modes": [1, 8, 18, 21, 14, 11, 7, 3, 2, 2, 5, 2, 1, 2, 2, 0], "percent_imaginary": "<0.1"}, "mean_frequency_cm-1": null, "zero_point_energy_meV_per_atom": null, "vibrational_entropy_J_per_K_mol_atoms": null, "isochoric_heat_capacity_J_per_K_mol_atoms": null}, "ground_state": {"method": "r²SCAN", "program": "our DFT code", "energy_above_hull_meV_per_atom": 66, "magnetic_order": "none"}, "notes_on_the_results": {"notes": ["There are imaginary modes at 2 of the 10 wavevectors that were calculated. The lowest calculated mode is 66i cm⁻¹ at q = (1/2, 1/2, 1/2). It has 100% of its kinetic energy on O, and moves the atoms mostly perpendicular to c. O moves furthest. So the crystal would distort at 0 K, unless zero-point motion prevents it. Heat can make such a structure stable, which harmonic phonons can't show.", "The sums over the modes don't count as values, since they need every mode to be real. With every imaginary mode taken as a real one of the same size, the sums over the zone give a mean frequency of 204 cm⁻¹, a zero-point energy of 37.9 meV per atom, and at 298 K an entropy of 31.3 and a heat capacity of 22.6 J/(K·mol of atoms)."]}, "run_times": {"this_property": ["Our DFT code, r²SCAN single point, 9 runs (7 atoms, 256 k-points): 11 to 27 s each on 4 vCPUs (Intel Xeon), summing to 3.1 min.", "Our DFT code, r²SCAN single point, 40 runs: from 5 s (14 atoms, 128 k-points) to 54 s (28 atoms, 64 k-points) on 16 vCPUs, summing to 17 min.", "Our DFT code, r²SCAN DFPT permittivity and Born charges with their ground state (7 atoms, 72 k-points, further k-points of its own for the field's response): 26 s on 4 vCPUs (Intel Xeon).", "phonopy, phonon spectrum and thermal properties from given force constants (7 atoms): 2 s on 4 vCPUs (Intel Xeon).", "phonopy, phonon density of states from given force constants (7 atoms): 2 s on 4 vCPUs (Intel Xeon).", "phonopy, phonon dispersion from given force constants (7 atoms): 1 s on 4 vCPUs (Intel Xeon).", "Together these used 4.7 vCPU-hours."]}}